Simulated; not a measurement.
{"kind": "the pinning of a ferroelectric domain wall by a point defect", "material": "PbTiO₃", "phase": "the tetragonal perovskite (P4mm), whose non-polar parent is cubic", "condition": "on its own relaxed lattice", "wall": "head-to-tail 90° wall on (101)", "defect": "Sn in place of Ti, neutral", "site": "at (0.5, 0.5, 0.5) of the non-polar parent's cell", "method": "Plane-wave PAW DFT at 0 K, with no applied field and no zero-point energy, in our DFT code, whose builds are named with the runs below. The main method is r²SCAN+rVV10, on whose forces the structures were relaxed. The periodic cell has 260 sites and two walls, and is 37 Å long. Its vectors are held at the clean cell's for each place. The defect repeats every 9.6 Å along the wall, one to 89 Å², and every energy is for that area. One wall was put at 7 places, 1.4 Å apart. At each, the defect began on its own site, wherever the switching had carried that, and its diffusion wasn't searched. Deep in a domain the defect lies 10.0 Å or more from either wall. Each time DFT relaxed it, the learned potential PET-MAD then relaxed 11 shaken copies, and DFT tried the lowest other forms that it found, and those from the wall's other places, if any. These walls slide easily, so each was held in place by one weighted sum of the polar shifts about it, with steps that PET-MAD proposed, and the barriers are read from those seven energies, which makes them lower bounds. At the lowest place the wall was then let go. The values in r²SCAN, PBEsol, LDA and HSE06 are single points on the main method's structures, which tend to agree better than separate relaxations would. In one test such points' barriers in the LDA and HSE06 changed by 15 mJ/m² with the cell's length, which is more than this wall's whole barrier, so those aren't given. Our DFT code's energies are on a shifted 2×2×1 k-mesh, at a cutoff of 540 eV (510 in HSE06). Its search for lower electronic states was on for each of those points, which were closed shells, without spin.", "numerical_checks": "For 55 cases in AlN, GaN and ZnO, a cell of 1.5 or 2 times the area, with longer columns, changed 54 bindings by 0.012 eV on average (7% of their mean size, and 0.15 eV at most, though some under 0.04 eV rose by half or more), and one by 0.22 eV, or 46% (GaN's N vacancy with a charge of +3, which took another form in the wider cell). But the barrier through the defect, less the clean wall's, fell in 46 of the 47 that have one, on average by about 100% of its mean size, and in nine enough to change its sign. For three defects in PbTiO₃, at 2.25 times the area, those two changes were 27% and 87%. For six at HfO₂'s Pbca wall, at twice the area, they were 7% and 104%, and for a charged vacancy the second changed sign. At another of HfO₂'s (010) walls three bindings fell by 8 to 38%, most for a charged vacancy that had held the wall partway through a step. So barriers, and such bindings, hold only for the cell that is named. Other walls of fluorites, and the niobates, hadn't been compared so. In 16 cases VASP's bindings on the same structures differed by 4% on average. Three times as many shaken copies changed none of 15 defects in AlN, HfO₂ and PbTiO₃ by over 1 meV, but shakes can miss a lower form altogether. Only fluorites can have had such starts, and the method says if they did. ", "series": ["The head-to-tail 90° wall on (101), in PbTiO₃, on its own relaxed lattice, with a defect at (0.5, 0.5, 0.5) of the non-polar parent's cell, in a supercell of 260 sites, changing the defect"], "lab_check": "No measured barrier or binding energy was found, nor any directly measured wall energy, so those are unchecked. The check on walls' widths was missed. In the main method PbTiO₃'s 90° wall has a width 2ξ of 3.5 Å, against 10 to 15 Å imaged at room temperature (65 to 77% less), and its energy of 70 mJ/m² is 40% above an estimate from those images (both as quoted in arXiv:cond-mat/0109257). Its 180° wall on SrTiO₃'s lattice goes from −90% to +90% in 1.4 cells, against 2 to 3 (arXiv:2209.01912). BaTiO₃'s 90° wall couldn't be compared, since its unstrained tetragonal phase is unstable at 0 K. PbTiO₃'s c/a is 1.086 in the main method and 1.167 in plain r²SCAN, against 1.064 at room temperature (2 and 10% more; doi:10.1107/S2052520616005114). Fe paired with an oxygen vacancy pins walls more than Nb does, as the hardening of PZT suggests (PMC5458888).", "frame": "The wall lies in the xy plane, with the domain A above it and B below, and a step moves it upwards, so that B grows. From the non-polar parent, A's cations are shifted against its anions towards +x, and B's towards −x, and at a 90° wall both towards +z as well. A row is a line of atoms along x.", "meanings": "The binding energy is how far the lowest of the wall's places lies below the defect deep in the domain that it prefers. It's about zero or negative for a defect that repels the wall. The highest climb is the largest rise from any place to a later one as the wall passes, where steps beyond those calculated are taken to have the clean barrier.", "binding_energy_eV": {"r²SCAN+rVV10": 0.151, "r²SCAN": 0.156, "PBEsol": 0.13, "LDA": 0.138, "HSE06": 0.171}, "energy_deep_in_B_less_that_deep_in_A_eV": {"r²SCAN+rVV10": 0.0, "r²SCAN": 0.0, "PBEsol": 0.0, "LDA": -0.001, "HSE06": -0.001}, "clean_wall's_barrier_eV": {"r²SCAN+rVV10": 0.043, "r²SCAN": 0.047, "PBEsol": 0.047}, "highest_climb_to_pass_the_defect_upwards_and_downwards_eV": {"r²SCAN+rVV10": [0.195, 0.195], "r²SCAN": [0.203, 0.203], "PBEsol": [0.177, 0.177]}, "as_the_wall_passes": {"states": ["defect deep in A", "wall 4.3 Å below the defect", "wall 2.9 Å below the defect", "wall 1.5 Å below the defect", "wall 0.1 Å below the defect", "wall 1.4 Å above the defect", "wall 2.7 Å above the defect", "wall 4.2 Å above the defect", "defect deep in B"], "energies_eV": {"r²SCAN+rVV10": [0.0, -0.016, -0.021, -0.129, -0.152, -0.135, -0.031, -0.021, 0.0], "r²SCAN": [0.0, -0.015, -0.017, -0.132, -0.156, -0.139, -0.028, 0.0], "PBEsol": [0.0, -0.118, -0.13, -0.116, -0.009, 0.0], "LDA": [0.0, -0.006, -0.127, -0.138, -0.133, -0.012, -0.001], "HSE06": [0.0, -0.008, -0.141, -0.171, -0.163, -0.022, -0.001]}}, "in_r²SCAN+rVV10": {"clean_wall_energy_mJ_per_m2": 69, "single_domain": {"lattice_Å": {"a": 3.875, "c": 4.21}, "change_of_polarisation_as_the_wall_passes_by_Berry_phases_µC_per_cm2": 142.2}, "deep_in_A": {"Sn in place of Ti": {"distances_to_the_nearest_counter_ions_Å": [1.99, 2.03, 2.03, 2.03, 2.04, 2.27], "Bader_charge": 2.58}, "furthest_move_of_a_host_atom": "Pb, by 0.11 Å"}, "deep_in_B": {"Sn in place of Ti": {"distances_to_the_nearest_counter_ions_Å": [1.99, 2.03, 2.03, 2.03, 2.04, 2.27], "Bader_charge": 2.58}, "furthest_move_of_a_host_atom": "Pb, by 0.10 Å"}, "at_the_lowest_of_the_wall's_places": {"Sn in place of Ti": {"distances_to_the_nearest_counter_ions_Å": [2.01, 2.02, 2.02, 2.03, 2.1, 2.13], "Bader_charge": 2.6}, "furthest_move_of_a_host_atom": "O, by 0.13 Å"}}, "from_the_last_filled_level_to_the_first_empty_one_on_the_k-mesh_deep_in_A_deep_in_B_and_at_the_lowest_place_eV": {"r²SCAN+rVV10": [2.38, 2.38, 2.38], "HSE06": [3.28, 3.29, 3.28], "with_the_walls_and_no_defect": {"r²SCAN+rVV10": 2.36, "HSE06": 3.27}}, "structure_in_r²SCAN+rVV10": {"about": "The atoms within 3.9 Å of the defect at the lowest of the wall's places, in Å from it.", "atoms": ["Sn 0.000 0.000 0.000", "O 1.512 0.000 1.327", "O -0.020 -2.011 -0.190", "O -0.021 2.011 -0.191", "O -1.554 0.000 1.310", "O -1.365 0.000 -1.590", "O 1.478 0.000 -1.540", "Pb -0.201 2.012 -2.688", "Pb -0.201 -2.012 -2.688", "Pb 2.865 -1.926 0.268", "Pb 2.865 1.926 0.268", "Pb -2.900 1.948 0.258", "Pb -2.901 -1.949 0.258", "Pb 0.375 -1.930 3.088", "Pb 0.375 1.931 3.088", "Ti -0.008 3.893 0.123", "Ti -0.008 -3.893 0.123"]}, "run_times": ["r²SCAN+rVV10 relaxation of the unit cell in our DFT code, with starts or steps proposed by the learned potential PET-MAD, and its Berry phases (5 atoms): 31 s on 8 vCPUs (AMD EPYC).", "r²SCAN+rVV10 relaxations and elastic bands of a clean wall in our DFT code, with starts or steps proposed by the learned potential PET-MAD (65 atoms): 1,743 s on 8 vCPUs (AMD EPYC).", "r²SCAN+rVV10 single points in our DFT code, with a search for lower electronic states (65 atoms): 338 s on 8 vCPUs (AMD EPYC).", "r²SCAN+rVV10 relaxations of the clean wall in the defect's cell, in our DFT code, with starts or steps proposed by the learned potential PET-MAD (260 atoms): 1,475 s on 32 vCPUs (AMD EPYC).", "r²SCAN+rVV10 relaxations of the defect with the wall at one place, in our DFT code, with starts or steps proposed by the learned potential PET-MAD, 10 runs (260 atoms): 125 to 1,773 s each on 16 vCPUs (AMD EPYC, AMD EPYC 9755, AMD EPYC 9R45, Intel Xeon, Intel Xeon 6975P-C, Intel Xeon Platinum 8259CL).", "r²SCAN+rVV10 relaxations in our DFT code, where the defect's forms at the wall's places differed, from each other's: 11 s on 16 vCPUs (Intel Xeon).", "r²SCAN+rVV10 single points in our DFT code, with a search for lower electronic states, 2 runs (260 atoms): 1,454 to 12,409 s each on 16 vCPUs (AMD EPYC, Intel Xeon Platinum 8259CL).", "r²SCAN single points in our DFT code, with a search for lower electronic states, 2 runs (260 atoms): 1,357 to 6,302 s each on 16 vCPUs (AMD EPYC, Intel Xeon).", "PBEsol single points in our DFT code, with a search for lower electronic states, 2 runs (260 atoms): 357 to 957 s each on 16 vCPUs (AMD EPYC, Intel Xeon).", "LDA single points in our DFT code, with a search for lower electronic states, 2 runs (260 atoms): 306 to 775 s each on 16 vCPUs (AMD EPYC).", "HSE06 single points in our DFT code, with a search for lower electronic states (260 atoms): 188 s on one H200.", "HSE06 single points in our DFT code, with a search for lower electronic states (260 atoms): 337 s on one H100."]}